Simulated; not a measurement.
{"material": "amorphous SiO₂/largely crystalline HfO₂ with an oxide layer of 75% Pr and 25% Sr", "family": "dipole layers between amorphous silica and largely crystalline hafnia", "design": {"dopant": "Sr", "codopant": "Pr", "share": 75}, "added_cations_1e14_per_cm2": {"Pr": 5.44, "Sr": 1.81}, "method": "Learned potentials made this structure. NEP89 quenched the two films, and PET-MAD relaxed them, and then, with every mass set to 25 u, melted the middle of the stack at 5000 K, held it at 3200 K for 4.5 ps, cooled it to 1400 K in 9 ps and then to 100 K, and relaxed it. r²SCAN in our DFT code at 500 eV (PAW, Γ point, dipole correction) then relaxed it for up to 12 steps, towards 0.12 eV/Å. Atoms tagged 0 stayed where the potentials put them, and those tagged 2 moved as one body. The undoped stacks' and crystalline oxides' values were calculated beforehand in our DFT code, with the same PAW files. A threshold shift is the vacuum step of a blank, which is the same stack with a layer of HfO₂, less this stack's. The learned potential is poor for open 4f shells, so it melted La in place of Pr, and only the DFT relaxation tells the two apart. There Pr is trivalent, with its 4f electrons held in the core, so their levels are left out of the gap.", "check_against_measurements": "This method missed its check: for six elements, differences between mean shifts were 0.32 V off, where 0.25 was allowed and predicting no change gives 0.44. That supports a large change's direction, and not its size. The other quantities are unchecked. No measured shift was compared for Pr. Measured with Sr alone, in other stacks: the most negative of five caps of unknown dose (Kirsch et al., Applied Physics Letters, 2008), whose shifts were 0.25 to 0.6 V in size (Sivasubramani et al., VLSI Symposium 2007).", "limits": "There is no silicon channel, gate metal or fixed charge, and the layer was put at the interface by hand. The potentials have no explicit long-range electrostatics. PET-MAD's energies favour large dipoles more than r²SCAN's do, so it probably exaggerates differences between layers. The slab's free faces can set its gap. The melt's height is fixed by an assumed volume for each oxide, which the added thickness mostly repeats.", "note": "This is one small glass. Its step scatters from glass to glass by 0.6 to 1.2 V, depending on the layer, so only the mean of many is a prediction. A state's shares are as our DFT code divides it among the atoms, and another division would give other shares.", "caution": "Some of these results are doubtful; see the notes after them.", "zero_of_the_shifts": "The blank only adds HfO₂ to HfO₂, which should shift nothing, yet its vacuum step lies 0.26 ± 0.05 V from that of the stack with no layer, for an unknown cause. So the zero of these shifts is unsure by about that much, and those from the blank were mostly more negative than the measured ones.", "threshold_shift_of_all_cells_V": {"mean": -0.801, "standard_error": 0.067, "cells": 128, "mean_from_the_stack_with_no_layer": -0.536}, "r2SCAN": {"vacuum_step_hafnia_less_silica_eV": -1.498, "slab_gap_eV": 3.874, "highest_filled_state_shares": {"O": 0.95, "Si": 0.04, "Hf": 0.0, "Pr": 0.0, "Sr": 0.01}, "lowest_empty_state_shares": {"O": 0.45, "Si": 0.01, "Hf": 0.49, "Pr": 0.04, "Sr": 0.01}, "threshold_shift_V": 0.764, "largest_force_left_eV_per_angstrom": 0.348, "dopants": {"Pr": {"effective_coordination_number": 5.54, "oxygen_bond_angstrom": 2.404, "share_of_its_oxygens_on_Si": 0.41, "share_of_its_oxygens_on_Hf": 0.64}, "Sr": {"effective_coordination_number": 5.17, "oxygen_bond_angstrom": 2.531, "share_of_its_oxygens_on_Si": 0.75, "share_of_its_oxygens_on_Hf": 0.42}}, "Si_O_Si_bridges": 41, "oxygens_on_one_Si": 15, "O_O_bonds": 0}, "structure_from_the_learned_potentials": {"cell_angstrom": [10.5, 10.5, 29.0], "elements": "O O Si O O O O O O O Si O O O Si Si O O Si Si O O Si Si O O Si O Si Si O Si Si Si Si Si O Si Si O Si O Si O O O O O Si O O O O O O Si O O O O O O O Si O O Si O O O O O O Hf Hf Hf O O O Hf O O O O O Hf O O O Hf Hf Hf O O O Hf O O O O O Hf O O O O O O O Hf O O O O Hf O Hf O O Hf Hf O O O Hf O O O O O Hf O Hf Hf Hf Hf O Hf O O O Hf O Hf O O O Pr Pr O Sr O O O Pr Pr O Pr O O Pr O Sr", "tags": "1010001011010010111101101000001110001111111110101111000010000010000101112211222121112211111212222121121221212212111112122111222222211112111222211111111111111111111", "positions_angstrom": [[8.525, 8.684, 9.925], [10.096, 2.97, 5.937], [9.913, 1.743, 12.369], [10.276, 7.886, 8.061], [8.275, 9.634, 7.417], [0.673, 5.413, 7.179], [8.339, 4.696, 10.27], [6.567, 9.819, 5.272], [1.18, 6.36, 9.683], [8.756, 0.677, 11.845], [7.968, 6.648, 6.286], [0.167, 2.663, 18.237], [10.433, 0.871, 7.482], [6.603, 4.826, 8.278], [0.08, 4.022, 17.325], [10.237, 1.318, 5.927], [4.582, 3.78, 12.821], [10.46, 6.959, 14.345], [7.406, 1.066, 11.005], [2.429, 5.554, 10.349], [8.426, 7.992, 5.43], [3.232, 2.475, 11.033], [6.102, 3.712, 12.128], [3.906, 7.888, 7.836], [3.635, 6.546, 10.722], [9.047, 0.356, 5.303], [1.273, 0.52, 8.313], [5.052, 3.951, 6.457], [8.095, 9.594, 5.804], [8.754, 8.41, 8.369], [5.845, 4.476, 10.724], [4.005, 8.131, 10.858], [3.055, 2.778, 9.417], [2.573, 0.771, 5.773], [4.541, 2.48, 6.908], [5.128, 10.182, 5.938], [3.05, 8.728, 12.056], [3.053, 3.504, 12.287], [7.121, 8.427, 10.984], [8.02, 8.161, 12.328], [6.898, 5.341, 9.816], [5.428, 8.23, 11.715], [5.198, 2.244, 16.426], [2.838, 4.389, 9.323], [2.156, 4.817, 11.803], [2.347, 10.496, 7.209], [6.491, 2.129, 11.899], [4.578, 6.407, 7.688], [9.025, 3.267, 9.826], [10.018, 2.839, 11.086], [6.802, 6.908, 10.224], [7.938, 2.019, 9.756], [7.896, 7.128, 7.855], [5.435, 1.147, 6.619], [3.135, 2.264, 6.112], [9.962, 4.317, 6.9], [6.705, 10.119, 10.753], [4.354, 2.448, 8.514], [2.32, 7.533, 7.598], [6.473, 6.124, 5.929], [8.878, 5.3, 6.176], [1.109, 0.936, 5.092], [4.085, 8.602, 9.317], [0.96, 6.769, 8.073], [9.624, 3.639, 8.346], [4.681, 8.892, 6.823], [5.628, 5.337, 7.08], [1.792, 1.99, 8.865], [3.78, 10.468, 5.014], [0.688, 0.765, 12.568], [2.268, 3.023, 13.589], [1.046, 10.033, 9.507], [5.725, 5.678, 21.976], [6.98, 2.176, 23.557], [8.464, 2.131, 19.484], [5.249, 2.084, 19.729], [8.448, 5.68, 22.162], [5.726, 2.176, 21.975], [5.688, 0.427, 23.932], [0.751, 5.846, 19.877], [5.686, 7.432, 23.932], [6.041, 7.273, 14.574], [1.647, 4.17, 16.771], [9.668, 3.841, 15.994], [0.433, 3.928, 23.924], [9.564, 7.428, 22.45], [9.796, 7.39, 20.195], [2.143, 6.054, 18.353], [4.438, 3.952, 20.288], [3.173, 4.288, 18.326], [8.448, 2.072, 15.598], [6.982, 9.174, 23.557], [9.416, 2.4, 13.758], [3.2, 2.179, 22.172], [5.728, 9.173, 21.974], [9.562, 3.928, 22.449], [0.434, 0.427, 23.924], [6.934, 0.756, 19.918], [8.45, 9.177, 22.164], [4.872, 7.492, 20.346], [9.986, 8.942, 18.083], [4.312, 7.431, 22.462], [8.345, 0.036, 15.488], [8.129, 7.426, 23.98], [2.874, 3.928, 23.984], [10.122, 5.419, 18.126], [5.686, 3.93, 23.932], [6.818, 3.448, 19.611], [8.127, 3.928, 23.976], [1.725, 9.177, 23.557], [1.914, 7.564, 20.313], [0.432, 7.428, 23.924], [3.309, 6.3, 14.341], [6.513, 2.624, 15.521], [5.914, 5.401, 19.887], [1.733, 0.354, 19.668], [1.08, 2.228, 19.976], [0.476, 5.672, 21.968], [7.273, 8.736, 18.547], [1.726, 5.676, 23.556], [6.981, 5.678, 23.557], [2.022, 8.8, 18.088], [4.452, 0.31, 20.346], [9.687, 3.635, 20.379], [9.563, 0.429, 22.451], [3.198, 9.18, 22.171], [2.874, 0.428, 23.986], [3.198, 5.68, 22.17], [0.473, 2.176, 21.97], [8.129, 0.426, 23.979], [4.314, 0.429, 22.463], [9.773, 0.678, 20.271], [0.668, 9.185, 19.718], [3.399, 7.538, 18.868], [5.922, 9.434, 19.859], [4.314, 3.93, 22.46], [1.469, 0.09, 15.628], [4.339, 7.856, 13.67], [1.817, 4.141, 19.988], [0.475, 9.173, 21.969], [8.446, 2.177, 22.163], [1.727, 2.177, 23.556], [2.872, 7.428, 23.985], [8.692, 7.329, 18.292], [8.345, 1.9, 17.556], [6.983, 4.567, 13.178], [4.71, 9.056, 18.167], [10.259, 9.132, 15.813], [2.988, 0.3, 17.537], [4.114, 1.447, 15.554], [0.048, 9.198, 11.317], [5.451, 1.343, 17.754], [4.206, 9.306, 14.886], [4.559, 3.667, 16.902], [6.449, 9.143, 16.287], [2.692, 0.611, 13.85], [8.291, 7.543, 16.287], [1.294, 5.122, 14.543], [3.131, 2.3, 18.853], [7.531, 6.052, 19.161], [8.215, 6.551, 13.857], [4.628, 5.834, 18.371], [5.27, 4.934, 15.0]]}, "structure_after_r2SCAN": {"cell_angstrom": [10.5, 10.5, 29.0], "elements": "O O Si O O O O O O O Si O O O Si Si O O Si Si O O Si Si O O Si O Si Si O Si Si Si Si Si O Si Si O Si O Si O O O O O Si O O O O O O Si O O O O O O O Si O O Si O O O O O O Hf Hf Hf O O O Hf O O O O O Hf O O O Hf Hf Hf O O O Hf O O O O O Hf O O O O O O O Hf O O O O Hf O Hf O O Hf Hf O O O Hf O O O O O Hf O Hf Hf Hf Hf O Hf O O O Hf O Hf O O O Pr Pr O Sr O O O Pr Pr O Pr O O Pr O Sr", "tags": "1010001011010010111101101000001110001111111110101111000010000010000101112211222121112211111212222121121221212212111112122111222222211112111222211111111111111111111", "positions_angstrom": [[8.493, 8.657, 9.91], [10.096, 2.97, 5.937], [9.898, 1.577, 12.071], [10.276, 7.886, 8.061], [8.275, 9.634, 7.417], [0.673, 5.413, 7.179], [8.309, 4.656, 10.279], [6.567, 9.819, 5.272], [1.165, 6.367, 9.688], [8.716, 0.556, 11.542], [7.968, 6.648, 6.286], [-0.081, 2.251, 17.692], [10.433, 0.871, 7.482], [6.603, 4.826, 8.278], [-0.116, 3.641, 16.809], [10.237, 1.318, 5.927], [4.524, 3.697, 12.838], [10.459, 6.854, 13.909], [7.319, 1.019, 10.845], [2.435, 5.553, 10.303], [8.426, 7.992, 5.43], [3.249, 2.445, 10.965], [6.038, 3.608, 12.147], [3.906, 7.888, 7.836], [3.639, 6.549, 10.655], [9.047, 0.356, 5.303], [1.273, 0.52, 8.313], [5.052, 3.951, 6.457], [8.095, 9.594, 5.804], [8.754, 8.41, 8.369], [5.817, 4.444, 10.762], [3.987, 8.135, 10.812], [3.039, 2.779, 9.371], [2.573, 0.771, 5.773], [4.541, 2.48, 6.908], [5.128, 10.182, 5.938], [2.997, 8.71, 11.986], [3.034, 3.456, 12.218], [7.074, 8.43, 10.939], [7.965, 8.222, 12.285], [6.862, 5.3, 9.836], [5.388, 8.221, 11.677], [5.079, 1.856, 15.947], [2.818, 4.39, 9.273], [2.188, 4.82, 11.756], [2.347, 10.496, 7.209], [6.428, 2.038, 11.815], [4.578, 6.407, 7.688], [8.955, 3.23, 9.755], [10.027, 2.738, 10.885], [6.783, 6.867, 10.238], [7.814, 2.043, 9.635], [7.896, 7.128, 7.855], [5.435, 1.147, 6.619], [3.135, 2.264, 6.112], [9.962, 4.317, 6.9], [6.589, 10.08, 10.595], [4.354, 2.448, 8.514], [2.32, 7.533, 7.598], [6.473, 6.124, 5.929], [8.878, 5.3, 6.176], [1.109, 0.936, 5.092], [4.083, 8.633, 9.29], [0.96, 6.769, 8.073], [9.624, 3.639, 8.346], [4.681, 8.892, 6.823], [5.628, 5.337, 7.08], [1.776, 2.0, 8.829], [3.78, 10.468, 5.014], [0.658, 0.604, 12.248], [2.092, 2.908, 13.363], [1.06, 10.003, 9.483], [5.544, 5.325, 21.361], [6.799, 1.823, 22.942], [8.304, 1.863, 18.968], [5.136, 1.748, 19.025], [8.267, 5.327, 21.547], [5.545, 1.824, 21.36], [5.507, 0.074, 23.317], [0.565, 5.436, 19.308], [5.505, 7.08, 23.316], [6.0, 7.156, 14.369], [1.468, 3.735, 16.306], [9.46, 3.607, 15.505], [0.252, 3.576, 23.308], [9.383, 7.076, 21.835], [9.557, 6.946, 19.62], [1.935, 5.644, 17.799], [4.252, 3.632, 19.642], [2.979, 3.873, 17.832], [8.274, 1.846, 15.113], [6.801, 8.822, 22.942], [9.343, 2.209, 13.419], [3.019, 1.826, 21.556], [5.547, 8.82, 21.358], [9.381, 3.575, 21.834], [0.253, 0.075, 23.309], [6.768, 0.424, 19.274], [8.269, 8.824, 21.548], [4.669, 7.096, 19.736], [9.71, 8.606, 17.608], [4.131, 7.078, 21.846], [8.365, -0.172, 15.132], [7.948, 7.074, 23.365], [2.693, 3.576, 23.368], [9.937, 5.046, 17.601], [5.505, 3.578, 23.317], [6.67, 3.142, 19.221], [7.946, 3.576, 23.36], [1.544, 8.824, 22.942], [1.712, 7.201, 19.711], [0.251, 7.075, 23.309], [3.312, 6.205, 14.389], [6.295, 2.192, 14.929], [5.718, 5.056, 19.217], [1.606, -0.099, 19.053], [0.945, 1.768, 19.364], [0.295, 5.32, 21.352], [7.1, 8.288, 18.123], [1.545, 5.323, 22.941], [6.8, 5.326, 22.942], [1.758, 8.361, 17.38], [4.291, 0.025, 19.736], [9.514, 3.376, 19.792], [9.382, 0.076, 21.836], [3.017, 8.828, 21.556], [2.692, 0.076, 23.371], [3.017, 5.327, 21.555], [0.292, 1.823, 21.354], [7.948, 0.074, 23.364], [4.133, 0.076, 21.847], [9.642, 0.346, 19.674], [0.476, 8.807, 19.129], [3.168, 7.167, 18.242], [5.699, 9.088, 19.285], [4.133, 3.578, 21.845], [1.476, -0.293, 15.063], [4.291, 7.739, 13.596], [1.635, 3.718, 19.423], [0.294, 8.821, 21.354], [8.265, 1.825, 21.548], [1.546, 1.825, 22.94], [2.691, 7.076, 23.369], [8.501, 6.884, 17.746], [7.988, 1.861, 17.068], [6.956, 4.391, 13.213], [4.515, 8.663, 17.632], [10.258, 8.812, 15.403], [2.916, -0.138, 16.919], [3.724, 1.514, 15.184], [0.053, 8.977, 11.235], [5.337, 0.674, 17.055], [4.289, 9.296, 14.692], [4.815, 3.152, 16.925], [6.49, 9.035, 15.901], [2.666, 0.495, 13.385], [8.272, 7.251, 15.778], [1.318, 5.034, 14.295], [2.911, 1.874, 18.251], [7.107, 5.545, 17.993], [8.174, 6.384, 13.545], [4.383, 5.5, 17.693], [5.429, 4.926, 15.298]]}, "notes_on_the_results": {"known_limit": "Where our DFT code holds a lanthanide's 4f shell in the core, it uses pslibrary's PAW files with an added f projector. That projector was set by agreement with VASP, so a repeat in VASP isn't wholly independent. "}, "run_times": ["melt and quench of 2 cells with the learned potential PET-MAD, 64 runs (163 atoms): 2,326 to 5,967 s each on 4 vCPUs (AMD EPYC, Intel Xeon).", "r²SCAN relaxation in our DFT code, 128 runs (163 atoms): 181 to 1,067 s each on 16 vCPUs (AMD EPYC, Intel Xeon).", "HSE06 single point in our DFT code, 4 runs (163 atoms): 485 to 1,467 s each on 16 vCPUs (AMD EPYC, Intel Xeon)."]}